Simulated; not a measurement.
{"formula": "Cs2N2Te", "space_group": "R-3m", "property": "relaxed structure and formation energy", "method": {"name": "r²SCAN+rVV10", "program": "dft"}, "notes": ["A learned potential took the relaxation's first steps, and DFT finished it. No distortion of lower symmetry was looked for, except any that an order of spins or orbitals brings, so the crystal may be unstable against one.", "The values with spin–orbit coupling rest on a further run, with no atom moved. All the others leave it out.", "The hull is built from a list of measured and predicted phases of these elements, in the same method. Most of those were relaxed by a learned potential and then loosely by DFT, which in a few left the potential's cell as it was.", "The formation energy is relative to bcc Cs, N₂ molecules and trigonal Te.", "Our list of phases has no other structure of this formula, so none was compared.", "The gap in r²SCAN+rVV10 is typically 20 to 30% too narrow, by our tests.", "With spin–orbit coupling a gap in r²SCAN+rVV10 is usually too narrow, so it needn't be nearer the real one than the gap without."], "structure": {"cell": {"a": 6.218, "c": 15.559}, "sites": [["Cs", "6c", 0, 0, 0.2485], ["N", "6c", 0, 0, 0.4646], ["Te", "3a", 0, 0, 0]], "relaxed_in": "r²SCAN+rVV10", "before_relaxation": {"source": "a calculated one from the Alexandria database", "space_group": "R-3m", "cell": {"a": 6.402, "c": 15.83}, "sites": [["Cs", "6c", 0, 0, 0.2503], ["N", "6c", 0, 0, 0.4646], ["Te", "3a", 0, 0, 0]]}}, "values": {"formation_energy_eV_per_atom": -0.807, "energy_above_hull_meV_per_atom": 0, "cohesive_energy_eV_per_atom": 3.54, "band_gap_eV": 1.55, "gap_is_direct": false, "least_direct_gap_eV": 1.7, "density_g_per_cm3": 4.03, "volume_Å3_per_atom": 34.73, "magnetic_order": "none", "formation_energy_with_spin_orbit_eV_per_atom": -0.805, "band_gap_with_spin_orbit_eV": 1.39, "least_direct_gap_with_spin_orbit_eV": 1.56, "dimensions_of_bonding": 3, "is_polar": false, "nearest_neighbours_Å": {"N–N": 1.1, "Cs–N": 3.36, "Cs–Te": 3.82}, "neighbours": {"Cs": "4 N (1 at 3.36 and 3 at 3.66 Å) and 4 Te (3 at 3.82 and 1 at 3.87 Å) [3 more N at 4.03 Å]", "N": "1 N at 1.10 Å and 4 Cs (1 at 3.36 and 3 at 3.66 Å)", "Te": "8 Cs (6 at 3.82 and 2 at 3.87 Å)"}, "lowest_mixture_of_other_formulas": [{"formula": "Cs2Te", "space_group": "Pnma", "share_of_atoms": 0.6, "formation_energy_eV_per_atom": -1.257, "structure_is_from": "the Materials Project"}, {"formula": "N2", "space_group": "P4_2/mnm", "share_of_atoms": 0.4, "formation_energy_eV_per_atom": -0.047, "structure_is_from": "the Materials Project"}], "energy_above_that_mixture_meV_per_atom": -34}, "notes_on_the_results": {"notes": ["No moments survive from a start with parallel spins.", "The band gap is indirect, from the zone-boundary point k = (0, 0.5, 1) to Γ. The least direct gap lies at the zone-boundary point k = (0, 0.5, 1). Here k is in the reciprocal axes of the conventional cell."], "on_the_method": {"known_error": "On compounds with a large volume per atom in our tests, it missed measured formation enthalpies by 0.06 eV per atom and volumes by 1.7% on average. Its competing phases and elements may have used any of our builds. Put on one zero, their energies agreed within 0.13 meV per atom in nine of ten, but about one magnetic run in fifty ended in another state."}}, "run_times": {"relaxation_and_ground_state": ["The learned potential PET-MAD, first guess at the structure, which DFT may not use (5 atoms): 9 s on 4 vCPUs (AMD EPYC).", "r²SCAN+rVV10 single point, 3 runs (5 atoms): from 7 s (50 k-points) to 20 s (4×4×4 k-mesh, spin-polarised) on 4 vCPUs (Intel Xeon), summing to 36 s.", "r²SCAN+rVV10 relaxation (5 atoms, 4×4×4 k-mesh, 7 steps): 11 s on 4 vCPUs (Intel Xeon).", "r²SCAN+rVV10 single point with band energies, 2 runs (5 atoms, 4×4×4 k-mesh): 9 s (bands at 20 k-points) and 13 s (bands at 60 k-points) on 4 vCPUs (Intel Xeon).", "r²SCAN+rVV10+SOC single point with band energies (5 atoms, 50 k-points, bands at 10 k-points): 10 s on 4 vCPUs (Intel Xeon).", "r²SCAN+rVV10+SOC single point with band energies (5 atoms, 50 k-points, with a search for the band edges over many further k-points): 6 s on 16 vCPUs (AMD EPYC).", "Together these used 7.5 vCPU-minutes."]}}